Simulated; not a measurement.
{"formula": "V3Ga", "space_group": "Pm-3n", "property": "magnetic ground state among collinear orders", "method": {"name": "r²SCAN", "program": "dft", "known_error": "On metals of V to Ni other than oxides and halides in our tests, it told rightly whether a magnet has a net moment or is an antiferromagnet in 82 of 96, made strong magnets' net moments 14% too large on average, and gave moments to 13 of 22 that have no magnetic order. Its competing phases and elements may have used one too. Put on one zero, their energies agreed within 0.13 meV per atom in nine of ten, but about one magnetic run in fifty ended in another state."}, "notes": ["The moments are spins alone, and a site's is that within a sphere whose radius is about 0.4 of its atom's shortest bond.", "A real form can lie above another if it is made at high pressure or temperature. DFT can also misrank two forms, as r²SCAN puts rutile above anatase, and hcp Co above bcc.", "r²SCAN can give a metal moments that are too large, or that the real one lacks, and can choose the wrong order."], "caution": "Some of these results are doubtful; see the notes after them.", "structure": {"cell": {"a": 4.815}, "sites": [["V", "6c", 0.25, 0, 0.5], ["Ga", "2a", 0, 0, 0]], "relaxed_in": "r²SCAN", "starting_structure": "a calculated one from the Materials Project"}, "values": {"magnetic_order": "antiferromagnetic", "kind_of_order_is_decided_in_this_method": true, "net_moment_μB_per_formula_unit": 0.0, "site_moments_μB": {"V": [1.19, -1.19]}, "list_of_orders": [{"order": "spins opposed in 2/3 of the V–V pairs at 2.38 Å, 2/3 at 2.91 Å and 2/3 at 4.76 Å (0.6 to 1.0 μB on V)", "energy_meV_per_magnetic_atom": -10.3}, {"order": "spins opposed in all of the V–V pairs at 2.38 Å and 2/3 at 4.76 Å (1.0 μB on only 1/3 of the V)", "energy_meV_per_magnetic_atom": -4.8}, {"order": "the ground state's order (spins opposed in all of the V–V pairs at 2.38 Å, half at 2.91 Å and none at 4.76 Å)", "energy_meV_per_magnetic_atom": -0.1}, {"order": "parallel spins (0.4 μB on V)", "energy_meV_per_magnetic_atom": 0}]}, "ground_state": {"method": "r²SCAN", "program": "dft", "energy_above_hull_meV_per_atom": 29}, "notes_on_the_results": {"notes": ["By their coarse meshes of k-points, the list's energies can be several meV off.", "The crystal lies 29 meV per atom above another structure of this formula, one from our own calculations in space group Fm-3m.", "Spins are opposed in all of the V–V pairs at 2.41 Å and in half at 2.95 Å. The spins form alternating (111) layers, 1.4 Å apart.", "This is the lowest state found from 13 collinear starts. The list's distances and energies, per V, are from rougher runs with fewer k-points, on the structure relaxed from parallel spins. With the two compared states relaxed and with the full k-points, this state lies 24 meV per V below parallel spins. The order that is lowest in the list ends 11.4 meV per V above this one. The list leaves out further states, from +7.7 up.", "In its magnetic order, a distortion strains the crystal by up to 0.8% and shifts atoms by up to 0.05 Å, which is averaged out in the structure that is given."]}}